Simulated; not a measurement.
{"formula": "Sc2RhPuO8", "space_group": "Cmmm", "property": "band gap", "method": {"name": "HSE06, without phonons or spin–orbit coupling", "program": "dft", "known_error": "We have no test on such magnets, and in our tests on four magnetic dioxides of actinides HSE06 missed the measured gap by 0.3 eV on average."}, "notes": ["Whether the gap is direct is judged in the zone of the magnetic cell, which is twice as large as the crystal's primitive cell and folds its bands.", "HSE06 with spin–orbit coupling isn't set up here for magnets.", "Spin–orbit coupling, which is left out, splits a partly filled f shell, and may change this gap markedly.", "The remaining notes are on the crystal's structure and ground state.", "A partly filled 5f shell has several states in r²SCAN, and a calculation can end in one that is up to 0.1 eV per atom above the lowest, with another gap and another ranking of the magnetic orders.", "r²SCAN puts the filled 5f levels of plutonium too high and the empty ones too low, so the real gap may be much wider than r²SCAN's, as it was by 1.5 to 2 eV in our tests of three dioxides.", "r²SCAN can choose the wrong magnetic order, or give one to a crystal that really has none."], "caution": "Some of these results are doubtful; see the notes after them.", "structure": {"cell": {"a": 6.666, "b": 6.865, "c": 6.385}, "sites": [["Sc", "4k", 0, 0, 0.2388], ["Rh", "2b", 0.5, 0, 0], ["Pu", "2c", 0.5, 0, 0.5], ["O", "4g", 0.2079, 0, 0], ["O", "4h", 0.1957, 0, 0.5], ["O", "8n", 0, 0.31, 0.2413]], "relaxed_in": "r²SCAN", "starting_structure": "a calculated one from the Alexandria database"}, "values": {"band_gap_eV": 1.51, "gap_type": "indirect", "least_direct_gap_eV": 1.69, "band_gap_with_spin_orbit_eV": null}, "ground_state": {"method": "r²SCAN", "program": "dft", "energy_above_hull_meV_per_atom": 94, "band_gap_eV": 0.23, "magnetic_order": "antiferromagnetic"}, "notes_on_the_results": {"notes": ["HSE06 can hold up moments and open a false gap in a compound of a 4d or 5d metal that is really a metal, as many ruthenates and molybdates are.", "The remaining notes are on the crystal's structure and ground state.", "The ground state's moments on plutonium are the spins alone, without the orbital moments that spin–orbit coupling brings. The real moments on plutonium, and their order, may be quite different, or they may vanish.", "In its magnetic order, a distortion shifts atoms by up to 0.01 Å, which is averaged out in the structure that is given.", "The ground state leaves out spin–orbit coupling, which is strong on Rh, and can change or remove the moments, and with them the order and any gap.", "The electrons can settle in several states here, whose bands differ. The runs for r²SCAN's bands were checked against the state that gives the energy, by their energy and their gap on its k-mesh.", "A further r²SCAN start on the same structure and k-points, with the DFT code's light search for a lower state, ended at the same energy. That search tries few states, and is no full test of this one's stability, so there may be a lower one, with other bands.", "The r²SCAN runs with spin–orbit coupling give no gap here, since they weren't set up from these bands."]}, "run_times": {"this_property": ["HSE06 single point with band energies, 2 runs (24 atoms, 30 k-points, bands at 7 k-points, spin-polarised): 38 to 41 min each on 16 vCPUs (Intel Xeon).", "PBEsol+U single point, 7 runs (24 atoms, 12 k-points, spin-polarised): 14 s to 9.9 min each on 4 vCPUs (Intel Xeon), summing to 12 min.", "PBEsol+U search for the lowest filling of the orbitals (24 atoms, 12 k-points, spin-polarised, light settings): 2.8 min on 4 vCPUs (Intel Xeon).", "Together these used 22 vCPU-hours."]}}